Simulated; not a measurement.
{"formula": "Au5Ga2Bi2", "space_group": "P-1", "property": "plasma frequency and Fermi velocity", "method": {"name": "r²SCAN", "program": "The DFT code and BoltzTraP2 26.3.1", "known_error": "In our tests on 28 metals, its plasma frequencies missed the measured ones by 13% in the median and were mostly too high, most of all in the magnets Fe and FeSn, at 1.7 and 2.6 times the measured."}, "notes": ["BoltzTraP2 interpolated the bands from 4142 irreducible k-points. The sums over the Fermi surface are at 300 K, without spin–orbit coupling. The plasma frequency is Drude's, unscreened. All electrons are taken to have one mean free path λ, which isn't calculated. Correlations that make electrons heavier are left out."], "caution": "The crystal's structure or ground state is in some doubt; see the notes after the results.", "structure": {"cell": {"a": 4.585, "b": 7.149, "c": 7.419, "alpha": 65.93, "beta": 75.51, "gamma": 72.56}, "sites": [["Au", "1a", 0, 0, 0], ["Au", "2i", 0.192, 0.0481, 0.5909], ["Au", "2i", 0.3881, 0.2924, 0.9312], ["Ga", "2i", 0.3661, 0.9595, 0.2601], ["Bi", "2i", 0.1549, 0.4645, 0.245]], "relaxed_in": "r²SCAN", "starting_structure": "a calculated one from the Alexandria database"}, "values": {"plasma_frequency_eV": 4.74, "rms_fermi_velocity_1e5_m_per_s": 7.42, "resistivity_times_mean_free_path_1e-16_ohm_m2": 17.2, "lowest_plasma_frequency_eV": 3.65, "highest_plasma_frequency_eV": 5.74, "resistivity_times_mean_free_path_along_best_axis_1e-16_ohm_m2": 12.2, "resistivity_times_mean_free_path_along_worst_axis_1e-16_ohm_m2": 26.9}, "ground_state": {"method": "r²SCAN", "program": "dft", "energy_above_hull_meV_per_atom": 80, "magnetic_order": "none"}, "notes_on_the_results": {"notes": ["The plasma frequency is 5.74 eV at 2° from a, 4.60 at 19° from c and 3.65 at 12° from the normal to the ac plane, with a root mean square of 4.74. On their own k-mesh, these sums have 0.36 states per eV and atom at the Fermi level.", "The resistivity times λ is 12.2 × 10⁻¹⁶ Ω m² along a, 18.2 at 19° from c and 26.9 at 12° from the normal to the ac plane, with a harmonic mean of 17.2.", "The remaining notes are on the crystal's structure and ground state.", "Started from a learned potential's guess instead, DFT relaxes the crystal into another form, with space group P-1 and 22.47 Å³ per atom, which is 24 meV per atom lower, and which the energy above the hull doesn't count."]}, "run_times": {"this_property": ["r²SCAN single point with band energies, 11 runs (9 atoms, 252 k-points): from 15 s (bands at 190 k-points) to 42 s (bands at 1,036 k-points) on 16 vCPUs (AMD EPYC), summing to 4.6 min.", "BoltzTraP2, band interpolation and Boltzmann transport, 3 runs (9 atoms, 6 bands): from 8 s (190 irreducible k-points) to 15 s (1,502 irreducible k-points) on 4 vCPUs (AMD EPYC), summing to 32 s.", "BoltzTraP2, band interpolation and Boltzmann transport (9 atoms, 6 bands, 4,142 irreducible k-points): 38 s on 32 vCPUs (Intel Xeon).", "Together these used 96 vCPU-minutes."]}}